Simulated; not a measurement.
{"material": "amorphous Ga₁O₁.₂₉N₀.₁₄ on GaN", "family": "amorphous insulators on GaN and silicon carbide", "design": {"channel": "GaN", "host": "Ga", "guest": null, "share": 0.1, "nitrogen": 0.1}, "what": "one cell of amorphous Ga₁O₁.₂₉N₀.₁₄", "formula": "Ga51N7O66", "method": "Quenched from the melt with the learned potential PET-MAD, which also gave the vibrations, and relaxed with its cell in r²SCAN (our DFT code). The gap with vibrations is from one snapshot, so its difference from the gap at rest is noisy. A gap is at Γ. It passes over one filled level for every 20 anions, and up to as many empty ones that are spread over fewer than ten atoms. The optical permittivity is from r²SCAN in VASP.", "check_against_measurements": {"summary": "Barriers for holes were compared with 18 photoemission values from three groups, mostly of simple oxides on GaN. A change of insulator within one group's values was 0.63 eV off, against 1.03 eV for predicting no change, but among the metal oxides alone it was hardly better than predicting no change. Barriers for electrons failed the same check (1.6 eV off, no better than no change), and oxynitrides, the interface's own dipole and the other properties are unchecked.", "properties": {"barrier for holes": {"bar": "missed, with an error in a change of 0.63 eV, where 0.5 was allowed and predicting no change gives 1.03", "least_change_taken_as_resolved": "0.65 eV"}}, "failed": {"barrier for electrons": "an error in a change of 1.63 eV, against a bar of 0.50 and 1.60 for predicting no change"}}, "known_limit": "Against 12 measured cases on GaN and SiC, ten of this method's conduction edges were within about 0.8 eV, as often high as low. MgO's was about 3 eV too low, and that of an oxide of Al and Ti 1.5 eV too high. So a change in the barrier for electrons between insulators was no better than predicting none.", "caveats": ["By our own rule, a cell is partly crystallised if its cations' strongest Bragg peak is over half a perfect crystal's. Glassy ones have 0.15 to 0.4 of it, and some lie between.", "The hybrid's gaps of these glasses can miss those of real films by about 2 eV either way. Silica's is 9.9 eV against a measured 8.9 (Afanas'ev and Stesmans, 2000), and MgO's barriers on GaN are 2.3 eV for holes and 0.1 for electrons, against a measured 1.2 and 2.8 (Supardan and colleagues, 2019)."], "quench_ps": 14.7, "partly_crystallised": false, "density_g_cm3": 4.854, "optical_permittivity_zz": 3.485, "gap_ev": {"r2scan": 2.521, "hse06": 3.635, "dielectric_dependent_pbe0": 4.724, "dielectric_dependent_pbe0_with_vibrations": 4.622}, "cations": {"Ga": {"anions_around": 4.275, "median_bond_angstrom": 1.883}}, "largest_force_left_ev_angstrom": 0.035, "structure_from_learned_potential": {"lattice_angstrom": [[11.739, 0.0, 0.0], [0.0, 11.739, 0.0], [0.0, 0.0, 11.739]], "sites_fractional": [["O", 0.6149, 0.4731, 0.9481], ["Ga", 0.474, 0.2905, 0.6323], ["N", 0.991, 0.0091, 0.9724], ["Ga", 0.9401, 0.8911, 0.8657], ["Ga", 0.315, 0.0802, 0.7054], ["Ga", 0.9012, 0.1776, 0.9729], ["Ga", 0.0657, 0.4996, 0.599], ["O", 0.928, 0.7129, 0.301], ["O", 0.83, 0.3395, 0.3298], ["O", 0.4692, 0.0815, 0.7499], ["Ga", 0.9919, 0.7564, 0.6723], ["Ga", 0.6126, 0.4582, 0.7826], ["Ga", 0.8526, 0.8627, 0.3036], ["Ga", 0.8604, 0.5319, 0.7541], ["O", 0.0256, 0.6271, 0.0789], ["O", 0.8556, 0.1621, 0.6659], ["Ga", 0.2977, 0.8178, 0.6199], ["O", 0.575, 0.5551, 0.6679], ["Ga", 0.2008, 0.4671, 0.3795], ["O", 0.6071, 0.3772, 0.4157], ["O", 0.3925, 0.5761, 0.8069], ["Ga", 0.7285, 0.9504, 0.0198], ["Ga", 0.5196, 0.986, 0.248], ["Ga", 0.1283, 0.2946, 0.9179], ["Ga", 0.3404, 0.4103, 0.1642], ["Ga", 0.6772, 0.8967, 0.7842], ["Ga", 0.6714, 0.9021, 0.4785], ["Ga", 0.2421, 0.9276, 0.2949], ["O", 0.1144, 0.9722, 0.3974], ["O", 0.4951, 0.1525, 0.5261], ["O", 0.3247, 0.2296, 0.6472], ["O", 0.3871, 0.9137, 0.1971], ["Ga", 0.0151, 0.0827, 0.3465], ["O", 0.3884, 0.697, 0.5758], ["O", 0.4364, 0.4257, 0.5597], ["O", 0.0169, 0.5264, 0.7488], ["O", 0.8725, 0.5742, 0.9131], ["Ga", 0.7787, 0.4556, 0.9642], ["O", 0.6169, 0.9821, 0.9013], ["N", 0.3069, 0.9773, 0.5801], ["N", 0.0457, 0.4726, 0.4296], ["O", 0.3852, 0.0275, 0.9908], ["Ga", 0.2264, 0.3453, 0.6698], ["Ga", 0.4679, 0.4722, 0.409], ["Ga", 0.3869, 0.6987, 0.4133], ["Ga", 0.9937, 0.203, 0.5973], ["O", 0.525, 0.6231, 0.3732], ["Ga", 0.9929, 0.3306, 0.3505], ["O", 0.5409, 0.1489, 0.2458], ["O", 0.6449, 0.7541, 0.5269], ["O", 0.3215, 0.8024, 0.7757], ["O", 0.4878, 0.36, 0.7876], ["O", 0.9987, 0.231, 0.8683], ["O", 0.9847, 0.4079, 0.2077], ["O", 0.6314, 0.9906, 0.1362], ["Ga", 0.0854, 0.489, 0.127], ["O", 0.8681, 0.8289, 0.1252], ["Ga", 0.6611, 0.6826, 0.6631], ["Ga", 0.1906, 0.7777, 0.8609], ["Ga", 0.1417, 0.9648, 0.5506], ["O", 0.315, 0.0727, 0.3421], ["O", 0.6296, 0.2457, 0.6599], ["O", 0.7026, 0.8144, 0.3209], ["O", 0.7826, 0.5691, 0.4135], ["O", 0.0771, 0.3263, 0.6315], ["O", 0.1915, 0.6271, 0.9142], ["Ga", 0.7773, 0.2963, 0.684], ["O", 0.8362, 0.3917, 0.5739], ["O", 0.2584, 0.3253, 0.4085], ["O", 0.8276, 0.9399, 0.4573], ["O", 0.3153, 0.2537, 0.1757], ["O", 0.1366, 0.8215, 0.6168], ["O", 0.6759, 0.3067, 0.1654], ["Ga", 0.3541, 0.8814, 0.0453], ["O", 0.1873, 0.0529, 0.782], ["O", 0.9219, 0.9986, 0.2501], ["O", 0.4364, 0.7641, 0.9918], ["Ga", 0.5025, 0.3615, 0.9496], ["Ga", 0.8875, 0.6663, 0.1447], ["O", 0.133, 0.4311, 0.9927], ["O", 0.0891, 0.2022, 0.2714], ["Ga", 0.2765, 0.4977, 0.9006], ["O", 0.7916, 0.5383, 0.1291], ["O", 0.9032, 0.8891, 0.7048], ["N", 0.6882, 0.9723, 0.6379], ["O", 0.2126, 0.8873, 0.9698], ["Ga", 0.4052, 0.0379, 0.4672], ["Ga", 0.5033, 0.083, 0.901], ["Ga", 0.5908, 0.0952, 0.6388], ["O", 0.1472, 0.9333, 0.1729], ["Ga", 0.4449, 0.7249, 0.8451], ["Ga", 0.9437, 0.6051, 0.4153], ["Ga", 0.6708, 0.6771, 0.3899], ["Ga", 0.351, 0.1693, 0.052], ["O", 0.3263, 0.5549, 0.4022], ["N", 0.7657, 0.4085, 0.7962], ["O", 0.23, 0.4976, 0.6256], ["Ga", 0.0018, 0.9367, 0.1213], ["Ga", 0.6362, 0.1624, 0.1056], ["O", 0.2054, 0.1727, 0.9889], ["O", 0.3761, 0.4357, 0.0136], ["Ga", 0.7569, 0.4136, 0.4453], ["O", 0.2399, 0.3612, 0.8252], ["N", 0.5084, 0.2106, 0.0013], ["O", 0.4614, 0.4092, 0.2618], ["Ga", 0.5737, 0.2978, 0.2835], ["O", 0.8523, 0.3284, 0.0298], ["Ga", 0.0277, 0.6124, 0.9097], ["Ga", 0.8239, 0.3868, 0.1784], ["O", 0.964, 0.1998, 0.4426], ["O", 0.0214, 0.0488, 0.5982], ["O", 0.7875, 0.8649, 0.9005], ["Ga", 0.3887, 0.5523, 0.6477], ["O", 0.7707, 0.1083, 0.0247], ["O", 0.998, 0.6491, 0.5564], ["Ga", 0.1498, 0.0332, 0.93], ["Ga", 0.8585, 0.004, 0.6067], ["Ga", 0.2417, 0.2096, 0.3097], ["O", 0.583, 0.7689, 0.7736], ["N", 0.0318, 0.7613, 0.8339], ["O", 0.5329, 0.9543, 0.4049], ["O", 0.8113, 0.6658, 0.6924], ["O", 0.2152, 0.4868, 0.2165], ["O", 0.2984, 0.8198, 0.3959]]}, "structure_after_r2scan": {"lattice_angstrom": [[11.509, 0.046, -0.187], [0.046, 11.397, 0.038], [-0.187, 0.038, 12.286]], "sites_fractional": [["O", 0.6278, 0.4634, 0.9338], ["Ga", 0.4614, 0.2843, 0.6295], ["N", 0.9962, 0.0111, 0.9784], ["Ga", 0.9482, 0.8913, 0.8667], ["Ga", 0.3051, 0.0742, 0.7104], ["Ga", 0.9033, 0.1665, 0.9742], ["Ga", 0.0686, 0.51, 0.5789], ["O", 0.9246, 0.7277, 0.298], ["O", 0.8206, 0.3468, 0.3188], ["O", 0.4641, 0.0739, 0.7584], ["Ga", 0.9943, 0.7363, 0.6831], ["Ga", 0.613, 0.4492, 0.7761], ["Ga", 0.8473, 0.8746, 0.3243], ["Ga", 0.8702, 0.5333, 0.753], ["O", 0.0222, 0.6405, 0.0901], ["O", 0.8587, 0.1616, 0.6536], ["Ga", 0.2984, 0.8147, 0.6415], ["O", 0.5759, 0.5514, 0.6663], ["Ga", 0.1978, 0.4729, 0.3619], ["O", 0.5961, 0.3643, 0.4092], ["O", 0.3996, 0.5793, 0.8024], ["Ga", 0.7334, 0.9335, 0.0257], ["Ga", 0.5315, 0.9786, 0.2536], ["Ga", 0.1148, 0.3036, 0.9218], ["Ga", 0.3455, 0.4184, 0.1543], ["Ga", 0.6825, 0.894, 0.7907], ["Ga", 0.6681, 0.9089, 0.494], ["Ga", 0.2456, 0.9297, 0.2917], ["O", 0.1124, 0.9582, 0.3968], ["O", 0.4812, 0.1421, 0.5409], ["O", 0.3099, 0.2302, 0.6587], ["O", 0.392, 0.9098, 0.1993], ["Ga", 0.023, 0.0814, 0.3449], ["O", 0.3907, 0.7008, 0.5826], ["O", 0.4361, 0.4234, 0.5572], ["O", 0.0216, 0.5535, 0.7189], ["O", 0.8863, 0.5581, 0.9064], ["Ga", 0.7922, 0.4312, 0.9383], ["O", 0.612, 0.9636, 0.9083], ["N", 0.3015, 0.9729, 0.5875], ["N", 0.0463, 0.4754, 0.4165], ["O", 0.3797, 0.0243, 0.9938], ["Ga", 0.2141, 0.3524, 0.6844], ["Ga", 0.4476, 0.4577, 0.4047], ["Ga", 0.3892, 0.704, 0.4273], ["Ga", 0.9894, 0.2072, 0.5783], ["O", 0.5192, 0.6193, 0.3849], ["Ga", 0.9851, 0.3329, 0.343], ["O", 0.5456, 0.1455, 0.2408], ["O", 0.6459, 0.7534, 0.5256], ["O", 0.3269, 0.8084, 0.7894], ["O", 0.4807, 0.3575, 0.7882], ["O", 0.985, 0.2364, 0.8684], ["O", 0.9804, 0.4009, 0.2021], ["O", 0.6286, 0.9801, 0.1334], ["Ga", 0.0764, 0.4906, 0.1282], ["O", 0.8565, 0.8396, 0.1109], ["Ga", 0.6607, 0.6838, 0.6589], ["Ga", 0.1977, 0.7798, 0.8727], ["Ga", 0.1384, 0.9482, 0.5444], ["O", 0.3166, 0.0729, 0.3469], ["O", 0.6221, 0.2449, 0.6657], ["O", 0.6958, 0.8213, 0.3202], ["O", 0.7786, 0.5718, 0.4064], ["O", 0.07, 0.3351, 0.6207], ["O", 0.2069, 0.6285, 0.933], ["Ga", 0.7741, 0.2956, 0.6682], ["O", 0.829, 0.3839, 0.5573], ["O", 0.2928, 0.3418, 0.3869], ["O", 0.8251, 0.9413, 0.4679], ["O", 0.3218, 0.256, 0.171], ["O", 0.137, 0.808, 0.6251], ["O", 0.6707, 0.3083, 0.1561], ["Ga", 0.3668, 0.8736, 0.0533], ["O", 0.1921, 0.0364, 0.8], ["O", 0.9168, 0.0009, 0.2544], ["O", 0.4514, 0.7586, 0.9932], ["Ga", 0.508, 0.3571, 0.9436], ["Ga", 0.8793, 0.6794, 0.1494], ["O", 0.0963, 0.4446, 0.9896], ["O", 0.0992, 0.2086, 0.2831], ["Ga", 0.2925, 0.5051, 0.8918], ["O", 0.7871, 0.5525, 0.1366], ["O", 0.9186, 0.8896, 0.712], ["N", 0.6904, 0.9688, 0.6479], ["O", 0.215, 0.8775, 0.99], ["Ga", 0.398, 0.0211, 0.4718], ["Ga", 0.4993, 0.0719, 0.9046], ["Ga", 0.5823, 0.089, 0.6519], ["O", 0.1414, 0.9534, 0.1799], ["Ga", 0.4567, 0.727, 0.8511], ["Ga", 0.9388, 0.6119, 0.4058], ["Ga", 0.6629, 0.6821, 0.3889], ["Ga", 0.3549, 0.1734, 0.0502], ["O", 0.3147, 0.5659, 0.4057], ["N", 0.7732, 0.4044, 0.7806], ["O", 0.2328, 0.5026, 0.6302], ["Ga", 0.9935, 0.9422, 0.1247], ["Ga", 0.6374, 0.1537, 0.1048], ["O", 0.2038, 0.1831, 0.99], ["O", 0.3793, 0.433, 0.0079], ["Ga", 0.7475, 0.412, 0.4337], ["O", 0.2239, 0.3723, 0.832], ["N", 0.5114, 0.2048, 0.9982], ["O", 0.4667, 0.4263, 0.2506], ["Ga", 0.5735, 0.3017, 0.2716], ["O", 0.8506, 0.3201, 0.0317], ["Ga", 0.0367, 0.6135, 0.9351], ["Ga", 0.8144, 0.3951, 0.1698], ["O", 0.9575, 0.1985, 0.4313], ["O", 0.0283, 0.0496, 0.5892], ["O", 0.7958, 0.8632, 0.8984], ["Ga", 0.3965, 0.5507, 0.6468], ["O", 0.7706, 0.0981, 0.0256], ["O", 0.992, 0.6596, 0.539], ["Ga", 0.16, 0.0306, 0.9436], ["Ga", 0.8653, 0.0003, 0.6146], ["Ga", 0.2577, 0.2155, 0.3034], ["O", 0.5855, 0.7655, 0.7701], ["N", 0.0384, 0.7555, 0.8439], ["O", 0.5371, 0.9601, 0.4096], ["O", 0.814, 0.6719, 0.696], ["O", 0.2152, 0.4905, 0.2068], ["O", 0.318, 0.8396, 0.3995]]}, "run_times": ["r²SCAN and HSE06 on the channel's crystal in our DFT code (4 atoms): 11 s on 16 vCPUs (Intel Xeon).", "melt, quench and vibrations of the glass with PET-MAD, 6 runs (124 atoms): 2,705 to 3,780 s each on 4 vCPUs (AMD EPYC).", "r²SCAN relaxation of the glass in our DFT code, 6 runs (124 atoms): 162 to 2,187 s each on 16 vCPUs (AMD EPYC, Intel Xeon).", "levels of the glass in our DFT code, once with HSE06 and twice with dielectric-dependent PBE0, 6 runs (124 atoms): 413 to 1,172 s each on 16 vCPUs (AMD EPYC, Intel Xeon).", "melt and quench of the insulator on the channel with PET-MAD, 10 runs (310 atoms): 1,647 to 2,673 s each on 16 vCPUs (AMD EPYC).", "r²SCAN relaxation of the stack in our DFT code, 10 runs (400 atoms): 350 to 1,245 s each on 16 vCPUs (AMD EPYC, Intel Xeon)."]}